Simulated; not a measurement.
{"formula": "Y8Sn5Sb", "space_group": "I-4", "property": "relaxed structure and formation energy", "method": {"name": "r²SCAN", "program": "dft", "known_error": "On alloys and other crystals with few anions or none in our tests, it missed measured formation enthalpies by 0.05 eV per atom and volumes by 1.5% on average. Its competing phases and elements may have used any of our builds. Put on one zero, their energies agreed within 0.13 meV per atom in nine of ten, but about one magnetic run in fifty ended in another state."}, "notes": ["A learned potential took the relaxation's first steps, and DFT finished it. No distortion of lower symmetry was looked for, except any that an order of spins or orbitals brings, so the crystal may be unstable against one.", "The values with spin–orbit coupling rest on a further run, with no atom moved and the spins started along c. All the others leave it out.", "The hull is built from a list of measured and predicted phases of these elements, in the same method. Most of those were relaxed by a learned potential and then loosely by DFT, which in a few left the potential's cell as it was.", "In our tests the cohesive energies of 22 transition metals missed by 0.4 eV per atom on average, and a compound carries its elements' errors in proportion.", "The states at the Fermi level are averaged over about 0.1 eV.", "A label such as Y1 counts that element's sites, in the structure's order.", "Our list of phases has no other structure of this formula, so none was compared.", "r²SCAN puts grey tin, the reference for Sn, about 0.1 eV per atom too far below white tin, the metal (against the real difference in Mehl et al., arXiv:2010.07168). So a metal's formation energy can be about 0.1 eV too high for each Sn atom, as our fit to measured intermetallics also finds, with a wide scatter. That changes its energy above the hull only where elemental Sn is a competing phase."], "caution": "Some of these results are doubtful; see the notes after them.", "values": {"formation_energy_eV_per_atom": -0.935, "energy_above_hull_meV_per_atom": 21, "cohesive_energy_eV_per_atom": 4.64, "band_gap_eV": 0.0, "states_at_fermi_level_per_eV_per_atom": 0.66, "unenhanced_sommerfeld_coefficient_mJ_per_K2_per_mol_of_atoms": 1.56, "density_g_per_cm3": 5.92, "volume_Å3_per_atom": 28.57, "magnetic_order": "ferromagnetic", "kind_of_order_is_decided_in_this_method": false, "net_moment_μB_per_formula_unit": 0.87, "formation_energy_with_spin_orbit_eV_per_atom": -0.937, "band_gap_with_spin_orbit_eV": 0.0, "states_at_fermi_level_with_spin_orbit_per_eV_per_atom": 0.67, "dimensions_of_bonding": 3, "is_polar": false, "nearest_neighbours_Å": {"Y–Sn": 3.08, "Y–Sb": 3.1}, "neighbours": {"Y1": "5 Sn at 3.08 to 3.35 Å, 1 Sb at 3.10 Å and 3 Y (2 at 3.57 and 1 at 3.60 Å)", "Y2": "5 Sn at 3.08 to 3.35 Å, 1 Sb at 3.36 Å and 3 Y (1 at 3.57 and 2 at 3.60 Å)", "Sn1": "8 Y (4 at 3.08 and 4 at 3.34 Å)", "Sn2": "8 Y at 3.08 to 3.35 Å", "Sb": "8 Y (4 at 3.10 and 4 at 3.36 Å)"}, "lowest_mixture_of_other_formulas": [{"formula": "Y4Sn3", "space_group": "I-43d", "share_of_atoms": 0.667, "formation_energy_eV_per_atom": -0.887, "structure_is_by_analogy": true}, {"formula": "Y5Sn3", "space_group": "P6_3/mcm", "share_of_atoms": 0.191, "formation_energy_eV_per_atom": -0.866, "structure_is_from": "the Materials Project"}, {"formula": "YSb", "space_group": "Fm-3m", "share_of_atoms": 0.143, "formation_energy_eV_per_atom": -1.399, "structure_is_from": "the Materials Project"}], "energy_above_that_mixture_meV_per_atom": 21}, "structure": {"cell": {"a": 9.282, "c": 9.286}, "sites": [["Y", "8g", 0.0705, 0.1787, 0.3045], ["Y", "8g", 0.0713, 0.3197, 0.9439], ["Sn", "2a", 0, 0, 0], ["Sn", "8g", 0.1256, 0.2501, 0.6241], ["Sb", "2c", 0, 0.5, 0.25]], "relaxed_in": "r²SCAN", "before_relaxation": {"source": "a calculated one from the Alexandria database", "space_group": "I-4", "cell": {"a": 9.286, "c": 9.29}, "sites": [["Y", "8g", 0.0712, 0.1787, 0.304], ["Y", "8g", 0.0718, 0.3206, 0.9449], ["Sn", "2a", 0, 0, 0], ["Sn", "8g", 0.1254, 0.25, 0.6244], ["Sb", "2c", 0, 0.5, 0.25]]}}, "notes_on_the_results": {"notes": ["The formation energy is relative to hcp Y (ferromagnetic in r²SCAN, unlike the real metal; the moments lower that metal by about 40 meV per Y atom), grey Sn and rhombohedral Sb.", "The magnetic order is undecided, since no order with opposed spins was tried. DFT often gives a metal weak moments that the real one lacks, so this one's may not be real."]}, "run_times": {"relaxation_and_ground_state": ["The learned potential PET-MAD, first guess at the structure, which DFT may not use (14 atoms): 12 s on 4 vCPUs (Intel Xeon).", "r²SCAN single point, 2 runs (14 atoms): 13 s (96 k-points, light settings) and 32 s (3×3×3 k-mesh, spin-polarised) on 4 vCPUs (AMD EPYC).", "r²SCAN single point, 4 runs (14 atoms): from 12 s (96 k-points, spin-polarised, light settings) to 39 s (6×6×6 k-mesh, spin-polarised) on 16 vCPUs (AMD EPYC), summing to 77 s.", "r²SCAN relaxation (14 atoms, 96 k-points, spin-polarised, 5 steps): 34 s on 16 vCPUs (AMD EPYC).", "r²SCAN single point with band energies (14 atoms, 6×6×6 k-mesh, bands at 89 k-points, spin-polarised): 59 s on 16 vCPUs (AMD EPYC).", "r²SCAN single point with density of states (14 atoms, 4×4×4 k-mesh, 8×8×8 k-mesh for the density of states, spin-polarised): 33 s on 16 vCPUs (AMD EPYC).", "r²SCAN+SOC single point with density of states (14 atoms, 4×4×4 k-mesh, 8×8×8 k-mesh for the density of states): 1.8 min on 16 vCPUs (AMD EPYC).", "Together these used 87 vCPU-minutes."]}}